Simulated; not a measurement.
{"formula": "Cs2AgH3", "space_group": "C2/c", "property": "relaxed structure and formation energy", "method": {"name": "r²SCAN", "program": "dft", "known_error": "On compounds other than oxides and halides in our tests, it missed measured formation enthalpies by 0.06 eV per atom and volumes by 1.6% on average. Its competing phases and elements may have used any of our builds. Put on one zero, their energies agreed within 0.13 meV per atom in nine of ten, but about one magnetic run in fifty ended in another state."}, "notes": ["A learned potential took the relaxation's first steps, and DFT finished it. No distortion of lower symmetry was looked for, except any that an order of spins or orbitals brings, so the crystal may be unstable against one.", "The hull is built from a list of measured and predicted phases of these elements, in the same method. Most of those were relaxed by a learned potential and then loosely by DFT, which in a few left the potential's cell as it was.", "In our tests the cohesive energies of 22 transition metals missed by 0.4 eV per atom on average, and a compound carries its elements' errors in proportion.", "The formation energy leaves out zero-point energy, which matters with so much hydrogen.", "A label such as H1 counts that element's sites, in the structure's order.", "The formation energy is relative to bcc Cs, fcc Ag and H₂ molecules.", "The gap in r²SCAN is typically 20 to 30% too narrow, by our tests."], "structure": {"cell": {"a": 11.29, "b": 7.381, "c": 8.532, "beta": 118.35}, "sites": [["Cs", "8f", 0.1607, 0.1788, 0.1836], ["Ag", "4e", 0, 0.5952, 0.25], ["H", "4e", 0, 0.8397, 0.25], ["H", "8f", 0.1361, 0.4754, 0.4261]], "relaxed_in": "r²SCAN", "before_relaxation": {"source": "a guess, made by putting other elements into another crystal's structure, and relaxing or resizing it with learned potentials", "space_group": "C2/c", "cell": {"a": 11.015, "b": 7.297, "c": 8.54, "beta": 119.12}, "sites": [["Cs", "8f", 0.1571, 0.1823, 0.1853], ["Ag", "4e", 0, 0.6074, 0.25], ["H", "4e", 0, 0.8552, 0.25], ["H", "8f", 0.1387, 0.4806, 0.4295]]}}, "values": {"formation_energy_eV_per_atom": -0.176, "energy_above_hull_meV_per_atom": 11, "cohesive_energy_eV_per_atom": 2.05, "band_gap_eV": 2.27, "gap_is_direct": false, "least_direct_gap_eV": 2.5, "density_g_per_cm3": 4.0, "volume_Å3_per_atom": 26.07, "magnetic_order": "none", "dimensions_of_bonding": 3, "is_polar": false, "nearest_neighbours_Å": {"Ag–H": 1.79, "Cs–H": 3.11}, "neighbours": {"Cs": "8 H (6 at 3.11 to 3.29 and 2 at 3.73 to 3.79 Å) and 3 Ag (1 at 3.65, 1 at 3.66 and 1 at 3.75 Å)", "Ag": "3 H (2 at 1.79 and 1 at 1.80 Å) [AgH₃ trigonal plane]", "H1": "1 Ag at 1.80 Å and 4 Cs (2 at 3.26 and 2 at 3.29 Å)", "H2": "1 Ag at 1.79 Å and 5 Cs (4 at 3.11 to 3.29 and 1 at 3.73 Å)"}, "lowest_mixture_of_other_formulas": [{"formula": "CsAgH2", "space_group": "C2/c", "share_of_atoms": 0.667, "formation_energy_eV_per_atom": -0.139, "structure_is_from": "our own calculations"}, {"formula": "CsH", "space_group": "Fm-3m", "share_of_atoms": 0.333, "formation_energy_eV_per_atom": -0.26, "structure_is_from": "the Materials Project"}], "energy_above_that_mixture_meV_per_atom": 3}, "notes_on_the_results": {"notes": ["The crystal lies 11 meV per atom above another structure of this formula, one from our own calculations in space group P2_1/c. That structure has a formation energy of −0.187 eV per atom and 26.9 Å³ per atom, and is listed with 48 atoms in its primitive cell. On its own mesh of k-points, that structure's gap is 2.5 eV in r²SCAN.", "No moments survive from a start with parallel spins.", "The band gap is indirect, from the zone-boundary point k = (0.5, 0.5, 0) to the zone-boundary point k = (1, 0, 0). The least direct gap lies at the zone-boundary point k = (1, 0, 0). Here k is in the reciprocal axes of the conventional cell."]}, "run_times": {"relaxation_and_ground_state": ["The learned potential PET-MAD, first guess at the structure, which DFT may not use (12 atoms): 6 s on 4 vCPUs (AMD EPYC).", "r²SCAN single point, 2 runs (12 atoms): 17 s (36 k-points, spin-polarised) and 21 s (144 k-points) on 4 vCPUs (Intel Xeon).", "r²SCAN relaxation (12 atoms, 36 k-points, 6 steps): 22 s on 4 vCPUs (Intel Xeon).", "r²SCAN single point with band energies (12 atoms, 36 k-points, bands at 76 k-points): 10 s on 16 vCPUs (Intel Xeon).", "r²SCAN single point with band energies (12 atoms, 36 k-points, bands at 18 k-points): 14 s on 4 vCPUs (Intel Xeon).", "Together these used 8.0 vCPU-minutes."]}}